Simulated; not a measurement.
{"formula": "PbV6O11", "space_group": "Cc", "property": "band gap", "method": {"name": "HSE06, without phonons or spin–orbit coupling, but for the values that name the coupling", "program": "dft", "known_error": "In our tests on seven magnetic oxides of Ti or V, HSE06's gap was 0.9 to 2.2 eV wider than the measured one."}, "notes": ["The least direct gap is taken within one spin.", "HSE06's band edges were sought on its k-mesh, at points where the ground state's bands lie at or near their edges, and where its own levels pointed to a narrower gap. So a place that symmetry doesn't fix is usually taken from those bands, and is only rough.", "HSE06 can hold up moments and open a false gap in a compound that is really a metal, as many with one d electron or a mixed valence are.", "That is with the moments along c, and is only an estimate, since a magnet's band edges may be other states in the two methods.", "Coordinates of k are in the reciprocal axes of the conventional cell.", "The remaining notes are on the crystal's structure and ground state.", "r²SCAN+U can choose the wrong magnetic order, or give one to a crystal that really has none.", "With a U, an order of the d orbitals can distort a crystal far more than it really does."], "caution": "The crystal's structure or ground state is in some doubt; see the notes after the results.", "values": {"band_gap_eV": 1.63, "gap_type": "indirect", "valence_top_at": "near k = (0.42, 0.71, 0.17)", "conduction_bottom_at": "Γ", "least_direct_gap_eV": 1.7, "band_gap_with_spin_orbit_eV": 1.64, "sizes_of_the_largest_moments_within_atomic_spheres_μB": {"V": 1.51}}, "structure": {"cell": {"a": 5.866, "b": 10.027, "c": 13.143, "beta": 90.28}, "sites": [["Pb", "4a", 0, 0.1699, 0], ["V", "4a", 0.0018, 0.1646, 0.5294], ["V", "4a", 0.0033, 0.0031, 0.2725], ["V", "4a", 0.0036, 0.4991, 0.4169], ["V", "4a", 0.2531, 0.2501, 0.272], ["V", "4a", 0.2623, 0.254, 0.7716], ["V", "4a", 0.494, 0.0004, 0.1264], ["O", "4a", 0.0024, 0.3323, 0.1969], ["O", "4a", 0.0054, 0.351, 0.5235], ["O", "4a", 0.0072, 0.3232, 0.8562], ["O", "4a", 0.0125, 0.1671, 0.6823], ["O", "4a", 0.2306, 0.419, 0.0262], ["O", "4a", 0.2382, 0.092, 0.8549], ["O", "4a", 0.2473, 0.0842, 0.1945], ["O", "4a", 0.2515, 0.4093, 0.6976], ["O", "4a", 0.2687, 0.0824, 0.5215], ["O", "4a", 0.271, 0.4137, 0.357], ["O", "4a", 0.4974, 0.3298, 0.8636]], "relaxed_in": "r²SCAN+U (U = 1 eV on V)", "starting_structure": "a measured one from the Crystallography Open Database"}, "ground_state": {"method": "r²SCAN+U", "program": "dft", "energy_above_hull_meV_per_atom": 7, "band_gap_eV": 0.5, "band_gap_with_spin_orbit_eV": 0.51, "magnetic_order": "ferrimagnetic"}, "notes_on_the_results": {"notes": ["Both edges belong to the majority spin.", "The gap with spin–orbit coupling is HSE06's, plus the 0.01 eV that the coupling adds to the gap in r²SCAN+U on this structure.", "The coupling changes the ground state's gap by at most a third, and on average narrows its direct gaps by under a third of the least one, so the bands are taken not to be inverted by it.", "The remaining notes are on the crystal's structure and ground state.", "The crystal's relaxation began in space group P6_3mc with 36 atoms in the primitive cell, and didn't keep that symmetry.", "The ground state's band edges weren't searched for again with spin–orbit coupling, so its gap with that may be too wide."]}, "run_times": {"this_property": ["HSE06 single point with band energies (36 atoms, 24 k-points, bands at 5 k-points, spin-polarised): 4.4 min on 16 vCPUs (AMD EPYC)."]}}